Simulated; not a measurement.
{"formula": "Hf2MnCo2", "space_group": "Immm", "property": "altermagnetism and spin splitting", "method": {"name": "r²SCAN", "program": "dft", "known_error": "Its classing of a given order agreed with a second analysis for all 137 antiferromagnets in our tests, so it is as sure as the calculated order and structure."}, "notes": ["In the calculated order, spins are opposed in all of the Co–Co pairs at 2.36 Å and in none of the Co–Mn pairs at 2.43 Å. The real crystal's pattern can be another.", "The values leave out spin–orbit coupling.", "The remaining notes are on the crystal's structure and ground state.", "r²SCAN puts the magnetic metals Cr, Fe and Co too low in energy beside many of their compounds, so one that has been made can seem unstable, most of all where that element is among its competing phases.", "r²SCAN can give a metal moments that are too large, or that the real one lacks, and can choose the wrong order."], "caution": "The crystal's structure or ground state is in some doubt; see the notes after the results.", "values": {"is_altermagnet": false, "largest_spin_moment_within_a_sphere_μB": 3.3}, "structure": {"cell": {"a": 3.961, "b": 5.181, "c": 7.54}, "sites": [["Hf", "4i", 0, 0, 0.295], ["Mn", "2b", 0, 0.5, 0.5], ["Co", "4g", 0, 0.272, 0]], "relaxed_in": "r²SCAN", "starting_structure": "a calculated one from the Alexandria database"}, "ground_state": {"method": "r²SCAN", "program": "dft", "energy_above_hull_meV_per_atom": 107, "magnetic_order": "antiferromagnetic"}, "notes_on_the_results": {"notes": ["It isn't an altermagnet, since a translation takes one spin's atoms to the other's, which makes the two spins' bands the same at every k-point. None of the orders that were searched is one.", "The remaining notes are on the crystal's structure and ground state.", "In its magnetic order, a distortion strains the crystal by up to 0.9% and shifts atoms by up to 0.02 Å, which is averaged out in the structure that is given."]}}